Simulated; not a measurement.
{"formula": "FePt2", "space_group": "Cmcm", "property": "magnetocrystalline anisotropy and orbital moments", "method": {"name": "r²SCAN with spin–orbit coupling, in the projected form, by second variation, summed by tetrahedra", "program": "dft", "known_error": "On 20 ferromagnetic metals in our tests, given their measured structures and orders, it had the measured easy direction for 16 and the anisotropy constant within a factor of two for 10, but another order can reverse its sign. r²SCAN has no unique form for spins that can tilt. On 60 random magnets with small cells, in the DFT code but with smearing, older PAW data and coarser k-meshes, the spin–orbit part in its multicollinear form, which we trust less, differed from the projected form's by a median of 21%, and had the other sign for 6. In the projected form, second variation came within 10% of self-consistent runs for 56 of the 58 of those that had both."}, "notes": ["The anisotropy field is 2K/M, the magnetic hardness is √(K/μ₀M²), and the bound on the energy product is for a coercivity as large as that field.", "With so heavy an element, second variation can be a third off a self-consistent result.", "The anisotropy is for 0 K, and includes the dipolar energy. We haven't tested the orbital moments against measurements.", "An element's sites are numbered as they come in the structure.", "The remaining notes are on the crystal's structure and ground state.", "r²SCAN puts the magnetic metals Cr, Fe and Co too low in energy beside many of their compounds, so one that has been made can seem unstable, most of all where that element is among its competing phases.", "r²SCAN can give a metal moments that are too large, or that the real one lacks, and can choose the wrong order."], "caution": "The crystal's structure or ground state is in some doubt; see the notes after the results.", "structure": {"cell": {"a": 2.773, "b": 13.908, "c": 4.516}, "sites": [["Fe", "4c", 0, 0.1047, 0.25], ["Pt", "4c", 0, 0.442, 0.25], ["Pt", "4c", 0, 0.7645, 0.25]], "relaxed_in": "r²SCAN", "starting_structure": "a calculated one from the Alexandria database"}, "values": {"anisotropy_constant_MJ_per_m3": 2.07, "anisotropy_energy_meV_per_magnetic_atom": 0.56, "easy_axis": "c", "hard_axis": "a", "direction_is_clear_of_the_k_point_error": true, "anisotropy_field_T": 4.9, "magnetic_hardness_parameter": 1.51, "bound_on_the_energy_product_kJ_per_m3": 226, "spin_magnetisation_T": 1.07, "orbital_moments_μB": {"spins along c": {"Fe": 0.081, "Pt1": 0.088, "Pt2": 0.074}, "spins along b": {"Fe": 0.088, "Pt1": 0.097, "Pt2": 0.046}}}, "ground_state": {"method": "r²SCAN", "program": "dft", "energy_above_hull_meV_per_atom": 36, "magnetic_order": "ferromagnetic"}, "notes_on_the_results": {"notes": ["Spin–orbit coupling is added to the collinear state by second variation. In r²SCAN the spin moments within atomic spheres are Fe 3.40, Pt1 0.42, Pt2 0.32 μB. The magnetic atoms are taken to be those of Fe.", "The easiest direction is c. Spins along b cost 0.56 meV per magnetic atom more, and along a, the hardest, 1.82. The barrier between the first two is K = 2.07 MJ/m³, to within about 0.20 from the k-points and how they are summed.", "In meV per magnetic atom, the energy along b less that along c is made of +0.53 from spin–orbit coupling in second variation with smearing, +0.03 from removing the smearing and +0.00 from the dipolar fields between the atoms (without a sample's shape). Half the change in each element's spin–orbit energy is Fe +0.23, Pt +0.14. That splits what two elements cause together equally between them, and would add up to the first part if second order were exact.", "Orbital moments are means over a site's atoms, projected on orthogonalised (Löwdin) atomic orbitals, in second variation, and positive where parallel to the atom's spin.", "The dipolar part is summed over the spin density of the run without spin–orbit coupling. It leaves out each atom's field on itself, taking an atom to be all the points that lie nearest to it.", "In its projected form, r²SCAN sees the spin density only along the direction that is being tested, so a tilt of the spins away from that direction has no exchange field.", "The finest k-mesh has 16,200 points. The directions' energies are summed on it by tetrahedra, which have no smearing but converge more slowly with the k-mesh. The density, the spin and orbital moments and the elements' shares have a Gaussian smearing of 0.1 eV. The PAW data and the cutoff, of 627 eV, are the defaults of the DFT code.", "The remaining notes are on the crystal's structure and ground state.", "Another structure of this formula, one from Alexandria in space group I4/mmm, lies 32 meV per atom below the crystal."]}, "run_times": {"this_property": ["r²SCAN single point (6 atoms, 600 k-points, spin-polarised): 31 s on 4 vCPUs (Intel Xeon).", "NumPy and SciPy, dipolar sum over the spin density: 3 s on 4 vCPUs (Intel Xeon).", "r²SCAN single point with force-theorem magnetic anisotropy, continued from the converged state, 2 runs (6 atoms, 600 k-points, spin-polarised): 4.5 min (4,800-point k-mesh for the non-self-consistent bands) and 10 min (16,200-point k-mesh for the non-self-consistent bands) on 4 vCPUs (Intel Xeon).", "Together these used 62 vCPU-minutes."]}}